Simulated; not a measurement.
{"formula": "BaLaCl4", "space_group": "C2/c", "property": "electric field gradients and quadrupole couplings", "method": {"name": "r²SCAN+rVV10", "program": "dft", "known_error": "In our tests on 74 crystals, 83 quadrupole couplings of various elements lay typically 10% from the measured ones, and within 25% four times in five, though small ones can be far off."}, "notes": ["The gradients are for atoms at rest. Vzz is the tensor's principal value of largest size. A coupling is the size of eQVzz/h, for the isotope's tabulated quadrupole moment Q (Stone, IAEA, INDC(NDS)-0833, 2021). A site's number counts its element's sites in the structure's order."], "caution": "Some of these results are doubtful; see the notes after them.", "structure": {"cell": {"a": 9.337, "b": 13.278, "c": 6.838, "beta": 123.4}, "sites": [["Ba", "4e", 0, 0.1367, 0.25], ["La", "4e", 0, 0.5044, 0.25], ["Cl", "8f", 0.1139, 0.3266, 0.5762], ["Cl", "8f", 0.2032, 0.0604, 0.7714]], "relaxed_in": "r²SCAN+rVV10", "starting_structure": "a calculated one from the Open Quantum Materials Database"}, "values": {"sites": {"Ba": {"Vzz_1e21_V_per_m2": 5.83, "asymmetry": 0.32, "isotope": "137Ba", "quadrupole_coupling_size_MHz": 33.3, "highest_NQR_line_MHz": 16.9}, "La": {"Vzz_1e21_V_per_m2": -7.81, "asymmetry": 0.25, "isotope": "139La", "quadrupole_coupling_size_MHz": 38.9, "highest_NQR_line_MHz": 8.29}, "Cl1": {"Vzz_1e21_V_per_m2": 1.75, "asymmetry": 0.5, "Vzz_axis": "towards a neighbouring La", "isotope": "35Cl", "quadrupole_coupling_size_MHz": 3.45, "highest_NQR_line_MHz": 1.8}, "Cl2": {"Vzz_1e21_V_per_m2": -2.93, "asymmetry": 0.61, "Vzz_axis": "at 69° to its shortest bond (to La)", "isotope": "35Cl", "quadrupole_coupling_size_MHz": 5.8, "highest_NQR_line_MHz": 3.07}}}, "ground_state": {"method": "r²SCAN+rVV10", "program": "dft", "energy_above_hull_meV_per_atom": 24, "magnetic_order": "none"}, "notes_on_the_results": {"notes": ["By Löwdin's projections, Cl1's p orbital along the axis of Vzz holds 1.78 electrons, and the two across it 1.84 each on average; Cl2's p orbital along the axis of Vzz holds 1.86 electrons, and the two across it 1.79 each on average. These counts move charge from anions to cations, so they compare only between sites with like neighbours, and to about 0.03 electron. In our tests an imbalance of under 0.2 electron followed the gradient poorly.", "At Ba and La, a coarser mesh of k-points may change the gradient by up to a quarter, or by 0.04 × 10²¹ V/m² where it is small.", "The remaining notes are on the crystal's structure and ground state.", "The ground state's bands, in r²SCAN+rVV10, touch or overlap only slightly, and that functional can close a real gap."]}, "run_times": {"this_property": ["r²SCAN+rVV10 single point with electric field gradients, 2 runs (12 atoms): 32 s (288 k-points) and 33 s (588 k-points) on 16 vCPUs (Intel Xeon).", "r²SCAN+rVV10 single point (12 atoms, 288 k-points): 29 s on 16 vCPUs (Intel Xeon).", "Together these used 25 vCPU-minutes."]}}